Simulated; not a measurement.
{"formula": "LiCa3RuO6", "space_group": "R-3c", "property": "dielectric response", "method": {"name": "r²SCAN finite displacements for the vibrations and the Born charges, by forces and Berry phases, and HSE06 perturbation theory for the electronic permittivity, at 0 K, in its magnetic order", "program": "dft", "known_error": "In our tests of this method on magnetic insulators in which HSE06 gave a value, most of them with a U, the electronic permittivity was typically 5% from the measured one (12 crystals, whose mean errors reached 10%), and the static one typically 7% (15, many measured at room temperature, whose mean errors reached 21%), but no tested crystal had a moment on a 4d or 5d metal."}, "notes": ["Perturbation theory here doesn't take r²SCAN with spin, so the electronic permittivity is HSE06's, on the same structure.", "The indices and the reflectance, at normal incidence, hold well below the gap and above the vibrations, and the polarisability is by Clausius and Mossotti's relation. A single permittivity is a mean over directions, and the single index and the reflectance follow from the mean electronic permittivity. The principal indices are listed lowest first, and the birefringence is their spread.", "Tensors have x along a and y in the plane of a and b, and a Born tensor is that of the atom at its site's listed position, with a row for each direction of the field.", "The listed frequencies are harmonic, at Γ and transverse, with each degenerate set given once. Stability away from Γ wasn't calculated.", "The remaining notes are on the crystal's structure and ground state.", "r²SCAN can choose the wrong magnetic order, or give one to a crystal that really has none."], "caution": "The crystal's structure or ground state is in some doubt; see the notes after the results.", "values": {"static_permittivity": 16.3, "electronic_permittivity": 4.41, "ionic_permittivity": 11.9, "refractive_index": 2.1, "principal_refractive_indices": [2.09, 2.105, 2.105], "birefringence": 0.015, "reflectance_below_the_gap": 0.126, "electronic_polarisability_Å3_per_formula_unit": 16.7, "static_permittivity_tensor": [[17.1, 0, 0], [0, 17.1, 0], [0, 0, 14.8]], "electronic_permittivity_tensor": [[4.43, 0, 0], [0, 4.43, 0], [0, 0, 4.37]], "born_charges_e": [{"site": "Li", "mean": 0.96, "tensor": [[0.6, 0, 0], [0, 0.6, 0], [0, 0, 1.69]]}, {"site": "Ca", "mean": 2.6, "tensor": [[2.62, 0, 0], [0, 2.86, 0.52], [0, 0.42, 2.32]]}, {"site": "Ru", "mean": 5.54, "tensor": [[5.57, 0.22, 0], [-0.22, 5.57, 0], [0, 0, 5.49]]}, {"site": "O", "mean": -2.39, "tensor": [[-1.93, 0.66, -0.42], [0.43, -2.87, 0.93], [-0.46, 1.03, -2.35]]}], "infrared_active_frequencies_cm-1": [145, 149, 166, 186, 218, 237, 260, 266, 281, 295, 346, 371, 413, 438, 536, 540, 603], "permittivity_that_each_adds": [0.0, 0.16, 0.04, 0.67, 0.08, 4.38, 0.17, 0.7, 0.25, 2.35, 0.6, 0.1, 0.42, 0.14, 0.52, 0.73, 0.61], "other_optical_frequencies_cm-1": [159, 167, 170, 178, 179, 191, 193, 216, 228, 245, 246, 270, 300, 315, 340, 373, 414, 416, 419, 446, 591, 599, 632, 699, 717], "highest_polar_longitudinal_frequency_cm-1": 736}, "structure": {"cell": {"a": 9.213, "c": 10.705}, "sites": [["Li", "6a", 0, 0, 0.25], ["Ca", "18e", 0.3567, 0, 0.25], ["Ru", "6b", 0, 0, 0], ["O", "36f", 0.0281, 0.1842, 0.3939]], "relaxed_in": "r²SCAN", "starting_structure": "a calculated one from the Materials Project"}, "ground_state": {"method": "r²SCAN", "program": "dft", "energy_above_hull_meV_per_atom": 0, "magnetic_order": "antiferromagnetic"}, "notes_on_the_results": {"notes": ["Of the 11.9 that the ions add to the mean permittivity, 4.38 comes from the vibration at 237 cm⁻¹ (kinetic energy 51% Ca and 34% O) and 2.35 from that at 295 cm⁻¹ (57% O and 32% Li). The lowest vibration that adds 0.1 or more is at 149 cm⁻¹ (48% Ru, 34% Ca and 16% O), and adds 0.16. The polar vibrations' mean frequency, weighted by what each adds and taken over inverse squares, is 269 cm⁻¹.", "The lowest optical vibration's kinetic energy is 67% Ca, 17% Ru and 14% O, and the highest one's 100% O.", "The structure's symmetry forbids piezoelectricity.", "For comparison, the crystal was relaxed again and calculated wholly in PBEsol, with a U of 3.5 eV on Ru. Its volume there is 1.7% smaller. Its gap on the k-mesh is then 1.55 eV. That gives a mean electronic permittivity of 5.69 and a static one of 18.0, with the lowest vibration at 145 cm⁻¹. That relaxation, and any run in PBEsol with phonons or Berry phases, count in this record's times, but not in its values.", "The remaining notes are on the crystal's structure and ground state.", "Without a U, the gap in r²SCAN of a compound with moments on an open d shell can be several times too narrow.", "The ground state leaves out spin–orbit coupling, which is strong on Ru, and can change or remove the moments, and with them the order and any gap."]}, "run_times": {"this_property": ["r²SCAN finite-difference Γ-point phonons with their ground state (22 atoms, 54 k-points, spin-polarised): 3.7 min on 16 vCPUs (AMD EPYC).", "r²SCAN single point with Berry-phase polarisation, 13 runs (22 atoms, 5×5×5 k-mesh, spin-polarised): 10 to 44 s each on 16 vCPUs (AMD EPYC), summing to 6.9 min.", "HSE06 single point (22 atoms, 3×3×3 k-mesh, spin-polarised): 25 s on 16 vCPUs (AMD EPYC).", "HSE06 DFPT permittivity and Born charges with their ground state (22 atoms, 3×3×3 k-mesh, further k-points of its own for the field's response, spin-polarised): 3.2 min on 32 vCPUs (AMD EPYC).", "PBEsol+U single point (22 atoms, 54 k-points, spin-polarised): 19 s on 4 vCPUs (AMD EPYC).", "PBEsol+U single point (22 atoms, 175 k-points, spin-polarised): 12 s on 16 vCPUs (AMD EPYC).", "PBEsol+U relaxation (22 atoms, 54 k-points, spin-polarised, 6 steps): 10 s on 16 vCPUs (AMD EPYC).", "PBEsol+U single point with band energies, 2 runs (22 atoms, 175 k-points, spin-polarised): 12 s (bands at 10 k-points) and 16 s (bands at 47 k-points) on 16 vCPUs (AMD EPYC).", "PBEsol+U DFPT Γ-point phonons, permittivity and Born charges with their ground state (22 atoms, 54 k-points, further k-points of its own for the field's response, spin-polarised): 93 s on 16 vCPUs (AMD EPYC).", "Together these used 5.3 vCPU-hours."]}}